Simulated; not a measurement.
{"title": "A matched pair for the selective deposition of HfO₂: HfCl₄, with BuSH as the inhibitor, on Mo(110) and on SiO₂", "precursor": "HfCl₄ [hafnium tetrachloride]", "inhibitor": "BuSH [butanethiol]", "co-reactant": "H₂O [water]", "series": ["Selective deposition: HfCl₄ [hafnium tetrachloride], after BuSH [butanethiol], on two surfaces. The first is each member in turn, and the second is amorphous SiO₂ with 4.1 OH per nm²", "Selective deposition: each precursor, after BuSH [butanethiol], on two surfaces. The first is bare Mo(110), and the second is amorphous SiO₂ with 4.1 OH per nm²", "Selective deposition: HfCl₄ [hafnium tetrachloride], after each inhibitor, on two surfaces. The first is bare Mo(110), and the second is amorphous SiO₂ with 4.1 OH per nm²"], "method": "Plane-wave PAW DFT, on periodic slabs. Learned potentials quenched any glass and proposed the poses and paths, and r²SCAN+rVV10 refined the lowest, so it gives the structures, bond lengths and charges. The other functionals' energies are single points on those structures, with hybrids only where the slab has a gap. A lower pose or path may exist, and only a few sorts of first reaction were searched. On a layer those were up to three sorts at what is left of the surface, and one attack on the inhibitor.", "known_errors": "Such calculations failed our test of whether they predict a measured selectivity. A kinetic rule, which we fixed beforehand, turned their energies into a call of growth on one surface, on the other, or with no selectivity. It was right for 22 of 50 published cases (44%), where always saying “no selectivity” is right for 25. Of the 25 selective cases it got 6 and had 3 backwards, and it called 9 of the other 25 selective. Where all the functionals agreed it was right for 19 of 38. On 24 further cases it got 11, as does that same guess. This tests the slabs, the energies and that rule together, and says nothing of any one energy's accuracy. The simpler comparisons of rates that are given here weren't tested themselves, and neither they nor the methods' agreement should be read as a forecast of whether or where a film grows. Each surface is one small, ideal patch, which is taken to stay as it is. A rate is that of the most reactive site that was found, however scarce, so a face with few such sites can seem as reactive as one with many. Steps, grain boundaries, dirt, later reactions, the precursor's decomposition in the gas and the growth of nuclei are left out, so a ratio of first steps' rates isn't a film's selectivity. This method's transition states missed our check against measurements: r²SCAN+rVV10 put 18 of 19, mostly of small molecules on silicon and metals, lower against the gas than experiments do, and was off by 0.38 eV on average (76% of their mean size, or 3.7 decades in a rate at 250 °C), and rev-vdW-DF2 by 0.30 eV (59%). A second check judged r²SCAN+rVV10's mean errors by pass marks that we fixed beforehand. Its measurements are mostly of small molecules, and its desorptions mostly of weakly bound ones, near 200 K. The 55 free-energy barriers to desorption from metals were 22% off, mostly too high, which passes, but is no better than guessing one value for all (rev-vdW-DF2 was 30% off, mostly too low, and misses). Without Au and Ag r²SCAN+rVV10's error is 32%, which would miss. The 31 on bare oxides and graphite were 18% off, which passes (rev-vdW-DF2 was 29% off, and misses). The 20 prefactors of desorption were 1.5 decades off, mostly too high, which only just passes, but is no better than guessing one value for all. The 16 free-energy barriers to a first reaction on metals were 26% off, mostly too low, which misses (rev-vdW-DF2 was 26% off, mostly too low, and misses). The 14 free-energy barriers to a layer's decomposition on metals were 51% off, mostly too high, which misses, and is no better than guessing one value for all (rev-vdW-DF2 was 50% off, and misses). The worst was four times too high, in a perfect layer that left its fragments no free site, and 3 more layers gave no value. The 10 chances that a precursor reacts at a collision were 4.2 decades off, too high in 8, which misses, and is no better than guessing one value for all (rev-vdW-DF2 was 4.0 decades off, too high in 8, and misses). About half of those references are our estimates from the dose that saturates a face, whereas the calculation is for its best site. The 12 chances that H₂ or CH₄ reacts at a collision with a metal were 1.6 decades off, too high in 12, which passes (rev-vdW-DF2 was 1.0 decades off, too high in 10, and passes). The 43 full layers' densities were 27% off, which misses. On metals the outcome was right for 42 of 43 molecules that react on heating, and 18 of 27 that leave whole, which misses. Another 5 of its slowest cases hadn't ended. No rate was checked for a precursor of Mo, Ru or Hf, on a native oxide, or for any precursor on a layer. The SiO₂ slab isn't in its lowest form. The values here count from the slab as it was prepared, unless they say otherwise.", "definitions": "Energies are electronic ones, in eV, with no zero-point term. A binding energy, a top and a reaction energy count from the surface and the molecule apart, and are negative where they lie lower. A reaction's top is its highest saddle, or what stands in for one, and its products may lie higher still. Its barrier is that top above the whole molecule's bound state, as it's given. No barrier was searched between that state and the gas or a path's start, so the desorption barrier is taken as the binding's size. A reaction's values are those of the site where its path was followed, and its product may lie lower at another. A table of the fastest reaction's rates takes each method's own fastest at each temperature. But on a layer each reaction's way in from the gas was followed too, and gives the top where it's the harder step. A layer's loss counts from the intact layer, with any co-reactant apart. It's that of one of the better-held molecules, so a weaker one may go sooner, and the last ones later. A method that has no value for it is given r²SCAN+rVV10's in the fates. Those and the uptakes are a freshly dosed layer's, before any co-reactant. A star marks what is bound to the surface, and ·H a molecule or ligand that has taken up a hydrogen.", "rates": {"about": "Rates are by transition-state theory, from each named method's energies on r²SCAN+rVV10's structures, with a value for each temperature. The spread is the range of the methods' logarithms. rev-vdW-DF2 and optB88-vdW are close kin, so their agreement shows little. Gases are ideal, with their translation, rigid rotation, symmetry number and spin. Calculated vibrations are r²SCAN+rVV10's harmonic ones, of the whole molecule and of the surface's light atoms that it engages. A small imaginary one counts as real, and any under 50 cm⁻¹ is raised to that. Estimated vibrations come from a rule of ours, which turns a gas's rigid motions into soft vibrations and is fitted to calculated ones, so their prefactors are only typical ones. On 919 calculated states, most of them outside that fit, it misses the free energy's thermal part by 12% on average (about 13-fold in a rate at 280 °C), and by far more with bulky ligands, so it's shifted to match a like calculated state where there is one. Every site is taken to cover 0.2 nm², to match the calculated one, to ignore its neighbours and to trap each molecule that strikes it while it's empty. Desorption follows from that by detailed balance. “At once” marks a constant over kT/h, about 10¹³ s⁻¹, where this theory fails and no spread is given. A reaction's rate is how fast an unreacted site is converted for good, if that were its only reaction. A product can fall back until its by-product leaves, or until a further step uses it up, which is assumed to take a second. Only the time that a site spends unreacted is counted, so a rate can exceed that step's. A layer's group that leaves as a molecule counts as lost only once it's in the gas. An H atom that splits off an arriving molecule on a metal is assumed not to return. The rate includes the wait for a molecule, so it can't exceed the collisions, and methods that all reach that limit may still differ on the barrier. Tunnelling, other conformers and a weakly bound molecule's free gliding are left out, so the spread isn't the whole error. These are single steps on an ideal face, and not rates of growth.", "celsius": [150, 250, 350], "pressures_Pa": {"precursor": 10, "inhibitor": 100, "co-reactant": 100}}, "surfaces": {"Mo(110)": {"is": "bare Mo(110)", "work_function_eV": {"r²SCAN+rVV10": 4.74}}, "SiO₂": {"is": "amorphous SiO₂ with 4.1 OH per nm²", "note": "This is one patch of 1.5 nm² of one glass, whose sites differ from each other and from other patches'. It has strained small rings, and hollows about 5 Å deep.", "slab's_band_edges_from_the_vacuum_eV": {"r²SCAN+rVV10": {"highest_filled": -8.15, "lowest_empty": -1.93}, "HSE06-D3(BJ)": {"highest_filled": -9.09, "lowest_empty": -1.75}}}}, "precursor_on_the_clean_surfaces": {"Mo(110)": {"whole_molecule": {"held_by": "4 bonds between its Hf and the face's Mo and 6 bonds between its Cl and the face's Mo", "shortest_distances_Å": {"its Hf to the face's Mo": 2.73, "its Cl to the face's Mo": 2.55}, "its_most_stretched_bond": "Hf–Cl, by 17%", "bader_charge_of_the_bound_molecule_e": -1.01, "binding_energy_eV": {"r²SCAN+rVV10": -3.23, "rev-vdW-DF2": -2.88, "optB88-vdW": -2.82, "spread": "0.41 eV (13%)"}, "vibrations": "calculated", "desorption": {"log10_prefactor_per_second_at_250_C": 17.1, "log10_rate_constant_per_second": {"r²SCAN+rVV10": [-20.1, -13.0, -8.2], "rev-vdW-DF2": [-15.9, -9.6, -5.3], "optB88-vdW": [-15.2, -9.0, -4.9], "spread": [4.9, 4.0, 3.3]}}}, "fastest_reaction_by_r²SCAN+rVV10_at_250_C": {"equation": "HfCl₄ → HfCl₃* + Cl*", "doubts": ["Some of these results are doubtful; see the notes after them."], "sort": "scission of its Hf–Cl bond", "lengths_at_its_top_Å": {"Hf–Cl, parting": 3.17}, "bader_charge_of_the_gas's_atoms_at_its_end_e": -1.1, "reaction_energy_eV": {"r²SCAN+rVV10": -3.18, "rev-vdW-DF2": -2.85, "optB88-vdW": -2.76, "spread": "0.42 eV (13%)"}, "vibrations": "calculated and estimated", "log10_prefactor_per_second_at_250_C": 13.1, "notes_on_the_results": {"doubts": ["By r²SCAN+rVV10 at 250 °C its product mostly falls back, so its rate rests on the assumed further step, and would be higher if that is quicker, as when its parts move apart on the metal or one of them desorbs.", "Its product is only a shoulder just past the saddle, and no settled form of it was found.", "Its top has no imaginary vibration among the atoms that were moved, so it's very flat, or needs more of the face to move."]}}}, "SiO₂": {"cell": "1.45 nm², 101 atoms before the gas, 1×1 k-points and 540 eV", "whole_molecule": {"held_by": "2 bonds between its Hf and the face's O and 2 hydrogen bonds between its Cl and the face's H", "shortest_distances_Å": {"its Hf to the face's O": 2.32, "its Cl to the face's H": 2.36}, "its_most_stretched_bond": "Hf–Cl, by 6%", "bader_charge_of_the_bound_molecule_e": -0.04, "binding_energy_eV": {"r²SCAN+rVV10": -1.32, "rev-vdW-DF2": -1.03, "optB88-vdW": -1.28, "HSE06-D3(BJ)": -1.36, "ωB97M-V": -1.44, "spread": "0.41 eV (31%)"}, "vibrations": "calculated", "desorption": {"log10_prefactor_per_second_at_250_C": 17.4, "log10_rate_constant_per_second": {"r²SCAN+rVV10": [3.0, 5.7, 7.6], "rev-vdW-DF2": [6.4, 8.5, 9.9], "optB88-vdW": [3.5, 6.2, 8.0], "HSE06-D3(BJ)": [2.5, 5.4, 7.3], "ωB97M-V": [1.6, 4.6, 6.7], "spread": [4.8, 3.9, 3.2]}}}, "fastest_reaction_by_r²SCAN+rVV10_at_250_C": {"equation": "O–H* + HfCl₄ → O–HfCl₃* + HCl", "sort": "exchange of its Cl with the face's O–H", "lengths_at_its_top_Å": {"O–H, parting": 1.39, "H–Cl, forming": 1.43, "Hf–O, forming": 2.1}, "reaction_energy_with_the_by_product_in_the_gas_eV": {"r²SCAN+rVV10": -0.56, "rev-vdW-DF2": -0.43, "optB88-vdW": -0.59, "HSE06-D3(BJ)": -0.66, "ωB97M-V": -0.67, "spread": "0.24 eV (43%)"}, "desorption_barrier_of_the_by_product_eV": {"r²SCAN+rVV10": 0.5, "rev-vdW-DF2": 0.4, "optB88-vdW": 0.49, "HSE06-D3(BJ)": 0.43, "ωB97M-V": 0.49, "spread": "0.10 eV (20%)"}, "vibrations": "calculated", "log10_prefactor_per_second_at_250_C": 12.5}}}, "inhibitor_on_the_clean_surfaces": {"Mo(110)": {"whole_molecule": {"held_by": "2 bonds between its S and the face's Mo", "shortest_distances_Å": {"its S to the face's Mo": 2.42}, "bader_charge_of_the_bound_molecule_e": -0.24, "binding_energy_eV": {"r²SCAN+rVV10": -2.05, "rev-vdW-DF2": -1.85, "optB88-vdW": -1.84, "spread": "0.21 eV (10%)"}, "vibrations": "calculated", "desorption": {"log10_prefactor_per_second_at_250_C": 18.1, "log10_rate_constant_per_second": {"r²SCAN+rVV10": [-5.5, -0.9, 2.1], "rev-vdW-DF2": [-3.1, 1.0, 3.7], "optB88-vdW": [-2.9, 1.1, 3.8], "spread": [2.6, 2.0, 1.7]}}}, "fastest_reaction_by_r²SCAN+rVV10_at_250_C": {"equation": "BuSH → SBu* + H*, by S–H scission", "sort": "scission of its S–H bond", "lengths_at_its_top_Å": {"S–H, parting": 1.41}, "bader_charge_of_the_gas's_atoms_at_its_end_e": -1.1, "vibrations": "calculated", "log10_prefactor_per_second_at_250_C": 12.3}, "other_reactions": [{"equation": "BuSH → C₄H₉S* + H*"}, {"equation": "BuSH → C₄H₉S* + H*, by C–H scission"}]}, "SiO₂": {"cell": "1.45 nm², 101 atoms before the gas, 1×1 k-points and 540 eV", "whole_molecule": {"held_by": "2 hydrogen bonds between its S and the face's H", "shortest_distances_Å": {"its S to the face's H": 2.17}, "bader_charge_of_the_bound_molecule_e": 0.09, "binding_energy_eV": {"r²SCAN+rVV10": -0.94, "rev-vdW-DF2": -0.9, "optB88-vdW": -1.14, "HSE06-D3(BJ)": -1.03, "ωB97M-V": -0.94, "spread": "0.24 eV (26%)"}, "vibrations": "calculated", "desorption": {"log10_prefactor_per_second_at_250_C": 17.4, "log10_rate_constant_per_second": {"r²SCAN+rVV10": [7.6, 9.5, 10.8], "rev-vdW-DF2": [8.1, 9.9, 11.1], "optB88-vdW": [5.2, 7.5, 9.1], "HSE06-D3(BJ)": [6.5, 8.6, 10.0], "ωB97M-V": [7.6, 9.5, 10.8], "spread": [2.9, 2.4, 2.0]}}}, "fastest_reaction_by_r²SCAN+rVV10_at_250_C": {"equation": "OH* + BuSH → SBu* + H₂O", "sort": "condensation of its S–H with the face's O–H group", "lengths_at_its_top_Å": {"S–H, parting": 1.68, "Si–O, parting": 1.74, "H–O, forming": 1.16, "Si–S, forming": 2.47}, "desorption_barrier_of_the_by_product_eV": {"r²SCAN+rVV10": 0.2, "rev-vdW-DF2": 0.06, "optB88-vdW": 0.13, "HSE06-D3(BJ)": 0.06, "ωB97M-V": 0.17, "spread": "0.14 eV (70%)"}, "vibrations": "calculated", "log10_prefactor_per_second_at_250_C": 11.9}, "other_reactions": [{"equation": "BuSH → SBu* + H*, by S–H scission, opening one of the face's Si–O bonds", "notes_on_the_results": {"doubts": ["At 250 °C its product mostly falls back.", "A path with a saddle 0.12 eV lower was passed over, for its poorer product or its other stages."]}}]}}, "inhibitor_layers": {"Mo(110)": {"form": "a layer of C₄H₉S from BuSH, held by S–Mo bonds (BuSH → C₄H₉S* + ½ H₂)", "molecules_in_the_cell": 9, "molecules_per_nm2": 5.9, "height_Å": 7.8, "bonds_to_the_face": {"S–Mo": {"for_each_molecule": 3.0, "mean_Å": 2.52}}, "share_of_the_face_hidden_from_above": 1.0, "widest_opening_from_above_Å": 0.0, "widest_opening_with_one_missing_Å": 0.5, "energy_of_adding_the_first_eV": {"r²SCAN+rVV10": -3.02, "rev-vdW-DF2": -2.81, "optB88-vdW": -2.8, "spread": "0.22 eV (7%)"}, "loss_by_heat": {"equation": "C₄H₉S* → C₄H₉* + S*", "doubts": ["Some of these results are doubtful; see the notes after them."], "reaction_energy_eV": {"r²SCAN+rVV10": -0.21, "rev-vdW-DF2": -0.24, "optB88-vdW": -0.14, "spread": "0.10 eV (48%)"}, "vibrations": "calculated and estimated", "notes_on_the_results": {"doubts": ["By r²SCAN+rVV10 at 250 °C its product mostly falls back, so its rate of crossing is an upper limit on its decomposing by this path.", "In C₄H₉S* → C₄H₉* + S* nothing was followed to the gas. Its products were reached by no joined path, and may still lie far above their lowest places. So the molecule may decompose nearly as fast as it crosses that top.", "Its reaction energy is that of a lower form of the product, to which no way was calculated.", "The layer is crowded, in that its weakest molecule gains 0.7 eV less than a lone one in r²SCAN+rVV10. Any one molecule's loss can relieve that, so a fast loss may only thin the layer."]}}, "loss_by_H₂O": {"equation": "C₄H₉S* + H₂O → BuSH + OH*", "doubts": ["Some of these results are doubtful; see the notes after them."], "note": "In r²SCAN+rVV10 its top is crossed far faster than this, and the rate is set by the escape of what leaves.", "reaction_energy_with_the_by_product_adsorbed_eV": {"r²SCAN+rVV10": 0.27, "rev-vdW-DF2": 0.34, "optB88-vdW": 0.27, "spread": "0.07 eV (26%)"}, "reaction_energy_with_the_by_product_in_the_gas_eV": {"r²SCAN+rVV10": 1.65, "rev-vdW-DF2": 1.54, "optB88-vdW": 1.65, "spread": "0.11 eV (7%)"}, "vibrations": "calculated", "log10_rate_per_molecule_per_second": {"r²SCAN+rVV10": [-10.8, -7.2, -4.8], "rev-vdW-DF2": [-9.4, -6.1, -3.9], "optB88-vdW": [-10.8, -7.2, -4.8], "spread": [1.4, 1.1, 0.9]}, "notes_on_the_results": {"doubts": ["A stretch of its way has no located saddle, and a higher one may lie there.", "This is of H₂O's binding. No bound state of the whole molecule was found.", "The layer is crowded, in that its weakest molecule gains 0.7 eV less than a lone one in r²SCAN+rVV10. Any one molecule's loss can relieve that, so a fast loss may only thin the layer."]}}}, "SiO₂": {"form": "a layer of C₄H₉S from BuSH, held by S–Si bonds, in place of some of the face's OH (BuSH + OH* → C₄H₉S* + H₂O)", "molecules_in_the_cell": 5, "molecules_per_nm2": 3.4, "height_Å": 3.5, "bonds_to_the_face": {"S–Si": {"for_each_molecule": 1.0, "mean_Å": 2.11}}, "share_of_the_face_hidden_from_above": 0.94, "widest_opening_from_above_Å": 1.6, "widest_opening_with_one_missing_Å": 2.4, "face's_protons_left_in_the_cell": {"O–H": 1}, "energy_of_adding_the_first_eV": {"r²SCAN+rVV10": 0.24, "rev-vdW-DF2": 0.19, "optB88-vdW": 0.06, "HSE06-D3(BJ)": 0.06, "ωB97M-V": 0.2, "spread": "0.18 eV (75%)"}, "notes_on_the_results": {"doubts": ["By r²SCAN+rVV10 this form wouldn't be taken up in 100 s at 100 Pa and then stay for a second, between 100 and 300 °C, so the layer may not form.", "At 200 °C, with the inhibitor at 100 Pa and what it gives off at 0.1 Pa, this layer's free energy is about 1.7 eV a cell above that of the clean face, by r²SCAN+rVV10 and a lone molecule's thermal terms. So it would fill only with more of the inhibitor, or less of that gas."]}}}, "precursor_on_a_full_layer": {"Mo(110)": {"note": "These take the layer as given, though r²SCAN+rVV10 doesn't show it to stay at 150 or 250 or 350 °C.", "cell": "1.54 nm², with 214 atoms in the slab and its layer, 2×2 k-points and a cutoff of 510 eV", "whole_molecule": {"held_by": "no bond or hydrogen bond, going by distances", "shortest_distances_Å": {"its Hf to an inhibitor's H": 2.86}, "height_of_its_Hf_above_the_undisturbed_layer's_highest_heavy_atom_Å": 3.4, "bader_charge_of_the_bound_molecule_e": -0.07, "binding_energy_eV": {"r²SCAN+rVV10": -0.35, "rev-vdW-DF2": -0.29, "optB88-vdW": -0.44, "spread": "0.15 eV (43%)"}, "vibrations": "estimated", "desorption": {"log10_rate_constant_per_second": {"r²SCAN+rVV10": ["at once", "at once", "at once"], "rev-vdW-DF2": ["at once", "at once", "at once"], "optB88-vdW": [12.5, "at once", "at once"]}}}}, "SiO₂": "It wasn't calculated, since this layer isn't shown to stay at any of these temperatures, by any of the methods."}, "precursor_on_a_layer_with_one_molecule_missing": {"Mo(110)": {"note": "These take the layer as given, though r²SCAN+rVV10 doesn't show it to stay at 150 or 250 or 350 °C.", "cell": "1.54 nm², with 200 atoms in the slab and its layer, 2×2 k-points and a cutoff of 510 eV", "doubts": ["Some of these results are doubtful; see the notes after them."], "not_searched": ["The products of scission of its Hf–Cl bond didn't keep their bonds as DFT relaxed them."], "whole_molecule": {"held_by": "no bond or hydrogen bond, going by distances", "shortest_distances_Å": {"its Hf to an inhibitor's H": 2.82}, "height_of_its_Hf_above_the_undisturbed_layer's_highest_heavy_atom_Å": 2.6, "bader_charge_of_the_bound_molecule_e": -0.07, "binding_energy_eV": {"r²SCAN+rVV10": -0.37, "rev-vdW-DF2": -0.39, "optB88-vdW": -0.6, "spread": "0.23 eV (62%)"}, "vibrations": "estimated", "desorption": {"log10_rate_constant_per_second": {"r²SCAN+rVV10": ["at once", "at once", "at once"], "rev-vdW-DF2": ["at once", "at once", "at once"], "optB88-vdW": [10.6, 11.8, 12.5]}}}, "notes_on_the_results": {"doubts": ["The whole precursor also has a lower state between the inhibitors. In r²SCAN+rVV10 it lies at -0.91 eV from the gas, and a held structure on that way in at +0.77. The rates don't wait in it, and so may be too high where it's cool."]}}, "SiO₂": "It wasn't calculated, since this layer isn't shown to stay at any of these temperatures, by any of the methods."}, "comparison": {"about": "These are calculated steps on ideal slabs, and no forecast of whether or where a film grows, even where the methods agree. A rule that we built on such steps called 22 of 50 published cases of selective deposition rightly (44%), where always saying “no selectivity” gets 25. What follows comes from the same states as the rates above. The precursor's uptake is how often an empty site gains it for at least a second. Where the bound molecule stays that long, every collision is assumed to count, less any that a calculated saddle before that state turns back. Otherwise it's the collisions times the chance of its likeliest reaction that leaves its central atom there. It has a range where a product can fall back or carry that atom off, or where the whole molecule, if it ignored its neighbours, would fill most sites but leaves within a second, as the further step that uses that state up takes a second or no time. Where r²SCAN+rVV10 has a by-product leave within that second, its calculated exit is the further step, and gives no range. By our own criterion the inhibitor stays where a lone molecule takes the layer's form within 100 s at 100 Pa, and then can't return to the gas within a second. A form that loses an H to a metal, or an acidic one to a bare metallic nitride's N or a metal's adsorbed O (whose hop to the metal is assumed), stays instead unless it's over 0.2 eV uphill in free energy, with that H adsorbed or gone as H₂ at 0.1 Pa, and always where we lack the H's energy. The layer is then taken to be complete, unless heat removes one of its molecules, or takes one over the top of a scission on a metal (other than a β hydrogen's), within a second, which may only thin it, and the precursor then has no rate. Nor has it where a form that wouldn't last crosses such a top, or loses one of two fragments other than H, sooner than it returns to the gas. Otherwise, where no form stays the surface is taken to be clean, though a few molecules may still break there, and where only another form does, whose layer wasn't calculated, the precursor has no rate. A layer is full by our own cut-off on what a further molecule gains, and a missing molecule's site is as it was before the inhibitor came. Further bonds, cross-links and reactions of a molecule's leftover ligands are left out, and only a few sorts of loss were searched. A form that has given off a by-product is assumed not to return, though on a hydroxylated oxide it might, by taking a neighbouring OH's proton.", "the_inhibitor's_fate": {"Mo(110)": {"r²SCAN+rVV10": ["thins or decomposes", "thins or decomposes", "thins or decomposes"], "rev-vdW-DF2": ["thins or decomposes", "thins or decomposes", "thins or decomposes"], "optB88-vdW": ["thins or decomposes", "thins or decomposes", "thins or decomposes"]}, "SiO₂": {"r²SCAN+rVV10": ["reacts too slowly to stay", "reacts too slowly to stay", "reacts too slowly to stay"], "rev-vdW-DF2": ["reacts too slowly to stay", "reacts too slowly to stay", "reacts too slowly to stay"], "optB88-vdW": ["reacts too slowly to stay", "reacts too slowly to stay", "reacts too slowly to stay"], "HSE06-D3(BJ)": ["reacts too slowly to stay", "reacts too slowly to stay", "reacts too slowly to stay"], "ωB97M-V": ["reacts too slowly to stay", "reacts too slowly to stay", "reacts too slowly to stay"]}}, "log10_of_the_precursor's_uptake_on_Mo(110)_over_that_on_SiO₂": {"without the inhibitor": {"r²SCAN+rVV10": [0.0, 0.0, 0.0], "rev-vdW-DF2": [0.1, 0.4, 1.0], "optB88-vdW": [0.0, 0.0, 0.1], "spread": [0.1, 0.4, 1.0]}}, "at_250_C": {"without the inhibitor": "By r²SCAN+rVV10, on Mo(110) the precursor binds by 3.2 eV and stays, and is assumed to be taken up at every collision, which is an upper limit, as any barrier on its way in is left out. On SiO₂ the precursor is taken up by reacting (O–H* + HfCl₄ → O–HfCl₃* + HCl), at about 10^4 s⁻¹. Its calculated uptake is within tenfold on the two by all 3 methods. It's over 1 s⁻¹ on both by all 3 methods."}}, "run_times": {"about": "Measured hours of all the calculations that this pair draws on, most of which other records share. A card is a GPU.", "programs": ["dft", "dft", "PET-MAD-S 1.6.0", "simple-dftd3 1.7"], "r²SCAN+rVV10": {"core_hours": 1231.48}, "rev-vdW-DF2": {"core_hours": 220.49}, "optB88-vdW": {"core_hours": 259.8}, "HSE06-D3(BJ)": {"core_hours": 0.25, "card_hours": 0.11}, "ωB97M-V": {"core_hours": 0.73, "card_hours": 0.2}, "searches, and other runs": {"core_hours": 635.78, "card_hours": 0.23}}}